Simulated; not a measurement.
{"fragment": "OH", "formula": "HO", "covered_by": "O*, 6 in the cell, or 6.0 a nm²", "face": "Rh(111)", "about": "Part of a network of reactions for the thermal atomic layer deposition of Rh on itself. The slab was cut from the crystal at rev-vdW-DF2's lattice (a = 3.811 Å), and is 6.6 Å thick, with its lowest 50% of atoms held. In rev-vdW-DF2's tests of this slab with Cl, CO and an adatom, a finer k-mesh than the energies' moved an energy of adsorption by up to 0.01 eV (0.6%), a wider cell (where the site was the same) by 0.04 eV (2.1%), and more held layers by 0.06 eV (3.0%), where the percentages are of those energies' mean size. The clean slab has no moment in rev-vdW-DF2, but r²SCAN+rVV10 has a magnetic state that is 3 meV an atom lower, which isn't used.", "method": "Plane-wave PAW DFT in our DFT code. rev-vdW-DF2 made the structures and vibrations, from starts that learned potentials proposed, and r²SCAN+rVV10, optB88-vdW and RPBE are single points on those structures. optB88-vdW is close kin to rev-vdW-DF2, so their agreement shows little. RPBE has no dispersion, so it binds large fragments too weakly, to the slab and to each other. A star marks what is adsorbed. Energies are electronic, with no zero-point energy unless they say so. PET-MAD ran with D3 dispersion. The slab is Rh64, with its lowest 32 atoms held, in a cell of 1.01 nm² by 22.5 Å, with a dipole correction. Its k-mesh is 2×2 shifted for structures and 3×3 shifted for energies, which are extrapolated from a Gaussian smearing of 0.2 eV. Each energy had a search for lower electronic states. rev-vdW-DF2's also tested for a magnet, and the other methods have spin only where it found one. In a bond or a structure the slab's atoms are marked (s) and the layer's (l), and z is from the slab's highest atom under the layer alone. Atoms count as bonded within 1.22 times the sum of their covalent radii plus 0.1 Å, and hollows of different stacking aren't told apart. Wavenumbers are with the slab held still, so by the reduced mass the stretch of a bond to one of its atoms is too low, by up to about half where that atom is much the lighter. The layer is held still too, so the stretch of a heavy atom's bond to one of its light atoms can be several times too low. The layer's copies are spectators, and whatever the equation names is added to them. Every structure has that same count, which stay whole on the slab but are arranged anew, and its energy is taken against the layer alone, as its own search arranged it, which needn't be the lowest way. What is added can squeeze the spectators into the rest of a small cell, which can cost more than on a wide face at this coverage. Only a metal atom that is added, bare or in a complex, may bond to spectators, and not if one of its ligands is their like. Any other bond to one counts as another species, and so as another step. Whether such a layer would form, or last at a process's temperature, isn't tested here.", "the_layer_alone_in_rev-vdW-DF2": {"copies_by_their_bonds": {"O to 3 Rh": 6}}, "known_errors": ["Against 9 binding energies of H, O and small molecules on Ru, Rh and Ir, derived from measurements, the mean absolute error was 0.33 eV (29% of the mean size) in rev-vdW-DF2, 0.49 (43%) in r²SCAN+rVV10, 0.33 (29%) in optB88-vdW and 0.29 (25%) in RPBE. In rev-vdW-DF2, all of them were too strong. RPBE's error is mostly that of NH₃ and two alkanes, which it binds too weakly or not at all. In rev-vdW-DF2, 7 differences between them of over 0.2 eV (0.61 on average) were 25% off, and 100% had the right sign. So rev-vdW-DF2 missed our pass mark (0.2 eV and 25%, with differences under 50% off and 85% right in sign). Trends between faces are barely tested. No measured case had a halogen, a precursor or a large ligand, or was on Mo or a compound.", "That check is of clean faces. Among spectators only two values were checked, water's binding among O on Ru and CO's barrier to burning among O on Rh (with 0.44 of a layer, against the measured 0.5), and the mean absolute error was 0.18 eV (20% of the mean size) in rev-vdW-DF2, 0.33 (37%) in r²SCAN+rVV10, 0.18 (21%) in optB88-vdW and 0.27 (30%) in RPBE. These are too few for a pass.", "A lower arrangement may exist. A fragment that is no step's reactant has seldom had such a start.", "Of 161 random states and tops on covered faces, a search twice as long from another seed found one lower by over 0.1 eV for 29 (18%), by 1.12 eV at most, and only a higher one for 25. It found one for 1 of the 2 that had none.", "In 14 random cases with no spin in the narrower cells, VASP's r²SCAN+rVV10 gave the saddles' heights over their two ends within 0.008 eV of this program's on average (1.0% of their mean size), and 0.04 eV at worst."], "search": "The learned potential PET-MAD relaxed 56 starts, and then 32 changes to the lowest. Another learned potential relaxed the lowest again. DFT relaxed 5 of the proposed structures.", "reaction": "H2O(g) → OH* + 0.5 H2(g)", "its_energy_eV": {"covered": {"rev-vdW-DF2": 0.36, "r²SCAN+rVV10": 0.27, "optB88-vdW": 0.32, "RPBE": 0.78, "range": "0.51 eV, 118% of their mean size (0.09 eV without RPBE)", "signs": "agree"}, "clean": {"rev-vdW-DF2": -0.02, "r²SCAN+rVV10": -0.18, "optB88-vdW": -0.05, "RPBE": 0.53}}, "rise_from_the_clean_face_eV": {"rev-vdW-DF2": 0.38, "r²SCAN+rVV10": 0.46, "optB88-vdW": 0.37, "RPBE": 0.25, "range": "0.21 eV, 58% of their mean size (0.09 eV without RPBE)", "signs": "agree"}, "in_rev-vdW-DF2": {"bonded": "O to 2 Rh", "bonded_on_the_clean_face": "O to 3 Rh", "bonds_to_the_slab_Å": {"O1–Rh(s)": [2.07, 2.13]}, "own_bonds_Å": {"O1–H2": 0.98}, "bader_charge_e": -0.37, "bader_charges_e": {"O1": -0.94, "H2": 0.56}, "work_function_eV": {"the_layer_alone": 6.18, "with_it": 6.03}, "wavenumbers_cm-1": "157 241 419 705 710 3552", "to_the_nearest_spectators_Å": ["H2–O(l) 2.59", "O1–O(l) 3.07", "O1–O(l) 3.86"], "structure_Å": "O1 0.00 0.00 1.57; H2 -0.73 0.47 2.03; Rh(s) -0.74 -1.28 0.04; Rh(s) 0.63 0.95 -0.16; O(l) -2.13 2.48 1.20; O(l) -2.19 -2.12 1.15; O(l) 3.18 -2.15 1.16"}, "run_times": ["a search for a fragment's layers with the learned potential PET-MAD (84 atoms): 712 s on 16 vCPUs (AMD EPYC).", "anneals by molecular dynamics, and relaxations with a learned potential, and not DFT (70 atoms): 103 s on one shared H100.", "relaxations with a learned potential, and not DFT, 2 runs (70 to 72 atoms): 1 s each on one shared H100.", "rev-vdW-DF2 relaxation of a slab in our DFT code, 10 runs (70 to 72 atoms): 34 to 115 s each on 16 vCPUs (AMD EPYC, Intel Xeon).", "rev-vdW-DF2 single point on a slab in our DFT code, with a search for lower electronic states, 3 runs (70 to 72 atoms): 15 to 247 s each on 16 vCPUs (AMD EPYC).", "a search for a fragment's poses with the learned potential PET-MAD (66 atoms): 67 s on 16 vCPUs (AMD EPYC).", "a search for a fragment's poses among spectators with the learned potential PET-MAD (72 atoms): 103 s on 16 vCPUs (AMD EPYC).", "r²SCAN+rVV10 single point on a slab in our DFT code, with a search for lower electronic states, 2 runs (70 to 72 atoms): 150 to 247 s each on 16 vCPUs (AMD EPYC).", "optB88-vdW single point on a slab in our DFT code, with a search for lower electronic states, 2 runs (70 to 72 atoms): 65 to 66 s each on 16 vCPUs (AMD EPYC, Intel Xeon).", "RPBE single point on a slab in our DFT code, with a search for lower electronic states, 2 runs (70 to 72 atoms): 28 to 89 s each on 16 vCPUs (AMD EPYC, Intel Xeon).", "rev-vdW-DF2 force constants of an adsorbate by finite differences in our DFT code (72 atoms): 131 s on 16 vCPUs (AMD EPYC)."]}